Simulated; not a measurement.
{"material": "amorphous Si₆₆Al₃₄ oxynitride with 11% N", "nominal_atomic_percent": {"Al": 12.43, "N": 6.98, "O": 56.45, "Si": 24.14}, "how_its_cells_were_made": "The learned potential PET-MAD-S 1.6 cooled 6 melts of about 101 atoms (starting temperature 3900 to 4400 K) at 86 to 97 K/ps, with its pressure corrected to DFT's, to 45% of their starting temperature, and then to 300 K in a few ps. VASP, in r²SCAN+rVV10 without spin, then relaxed each glass's atoms and volume at 0 K. Springs kept the hot anions from pairing. So fast a quench leaves more disorder than a real glass has, and the composition may really crystallise or unmix.", "cells": 6, "density": {"method": "The volume that VASP's r²SCAN+rVV10 gave after the learned potential's quench.", "known_error": "It was 4% from the measured density (root mean square) in 45 oxide glasses and dense films.", "g_per_cm3": 2.56}, "thermal_conductivity": {"method": "Calculated by the harmonic theory of Allen and Feldman, in r²SCAN+rVV10 without spin, by our plane-wave PAW DFT code. That relaxed each cell's atoms again at its volume, to 0.003 eV/Å, and found its force constants by perturbation theory, at 500 eV and Γ. They were interpolated to 4×4×4 wavevectors, with the long-ranged forces of the Born charges. A mode's diffusivity sums its couplings to the others by the heat flux, and we gave that sum's delta function a Gaussian's standard deviation of 1.5 to 1.6 meV, which is four spacings of the lower half of the modes. The modes have Bose–Einstein statistics, and the structure is frozen at every temperature. Anharmonicity, the long free paths of sound waves, any electrons' heat and a film's interfaces are left out.", "known_error": "It usually reads low, and it failed its check on films. For about 55 bulk oxide glasses at room temperature, it gave a median 0.8 of the measured value, and 0.65 to 1.1 for eight in ten. About a quarter of those were measured as diffusivities, which we multiplied by our own heat capacities. For 19 oxide and nitride films the median was 0.8 too, but that range was 0.5 to 1.6, and it predicted the changes between one laboratory's films no better than assuming none. In–Zn and In–Ga–Zn oxides read 0.45 to 0.75, and no oxide of Hf or Zr could be checked. Other temperatures are nearly unchecked, and the cold values can be much lower still, as Si₃N₄'s was at 100 K.", "numerical_tests": "In tests on three to fourteen oxide cells each, other k-points, a higher cutoff or HSE06 moved the value at 300 K by under 2%. Twice the atoms moved Al₂O₃'s by 2%, and SiO₂'s by −1 ± 8%. VASP's force constants, with our own sum, agreed within 3% in two cells.", "cautions": ["Some of these results are doubtful; see the notes after them."], "at_300_k_w_per_m_k": 0.984, "its_standard_error_over_the_cells": 0.005, "by_cell_at_300_k_w_per_m_k": {"1": 0.984, "2": 0.976, "3": 0.995, "4": 0.966, "5": 0.983, "6": 1.0}, "thermal_diffusivity_at_300_k_mm2_per_s": 0.516, "by_temperature_w_per_m_k": {"100 K": 0.449, "150 K": 0.651, "200 K": 0.797, "250 K": 0.904, "300 K": 0.984, "400 K": 1.09, "500 K": 1.16, "600 K": 1.21}, "notes_on_the_results": {"cautions": ["In cell 1, some interpolated modes away from Γ are imaginary, and are left out.", "In cell 1, halving or doubling the Gaussian changes the value at 100 K by 12%."]}}, "minimum_thermal_conductivity": {"method": "Cahill and Pohl's formula, for comparison, with the speeds of sound from Voigt's averages of VASP's r²SCAN+rVV10 elastic constants. For those a learned potential proposed how the ions follow a strain.", "known_error": "For about 75 oxides and nitrides, the value at 300 K was a median 1.0 times the measured one, and 0.7 to 1.6 for eight in ten. Such cells' Young's moduli average about a fifth under the measured ones, so the speeds are probably a tenth low.", "longitudinal_and_transverse_speeds_km_per_s": [6.67, 3.9], "at_300_k_w_per_m_k": 1.2, "at_high_temperature_w_per_m_k": 1.4}, "thermodynamics": {"method": "Our harmonic sums over the same r²SCAN+rVV10 modes of our DFT code, at constant volume.", "known_error": "They weren't checked against measurements. They leave out anharmonicity, expansion, the glass transition and the configurational entropy.", "heat_capacity_j_per_g_k": {"100 K": 0.245, "150 K": 0.403, "200 K": 0.538, "250 K": 0.652, "300 K": 0.746, "400 K": 0.888, "500 K": 0.982, "600 K": 1.05}, "vibrational_entropy_at_300_k_j_per_k_and_mole_of_atoms": 13.5, "zero_point_energy_mev_per_atom": 101.0}, "vibrations": {"method": "Our sums over the same harmonic r²SCAN+rVV10 modes and Allen–Feldman diffusivities of our DFT code, with the cells pooled. A participation ratio is 1 where all atoms share a mode's energy equally.", "known_error": "They weren't checked against measurements. In four cells of various glasses, VASP's wavenumbers agreed within about 5 cm⁻¹ (root mean square). So small a cell describes the lowest band poorly, and overstates a localised mode's participation ratio.", "columns": ["per cent of the modes", "their mean diffusivity in mm²/s", "per cent of the conductivity at 300 K", "their mean participation ratio at Γ", "per cent of the infrared intensity at Γ, by the Born charges of every cell"], "by_wavenumber_per_cm": {"0 to 100": [4.3, 1.034, 14.1, 0.43, 0.2], "100 to 200": [11.3, 0.732, 25.4, 0.49, 0.8], "200 to 300": [13.0, 0.595, 22.2, 0.47, 2.3], "300 to 400": [13.4, 0.474, 16.3, 0.48, 5.0], "400 to 500": [11.3, 0.367, 9.2, 0.46, 9.5], "500 to 600": [7.4, 0.322, 4.5, 0.38, 5.6], "600 to 700": [6.8, 0.324, 3.3, 0.34, 6.4], "700 to 800": [7.6, 0.251, 2.3, 0.29, 9.3], "800 to 900": [6.4, 0.163, 1.0, 0.19, 12.5], "900 to 1000": [4.6, 0.121, 0.4, 0.11, 12.9], "1000 to 1100": [7.4, 0.189, 0.7, 0.17, 21.9], "1100 to 1200": [5.0, 0.269, 0.5, 0.15, 10.9], "1200 to 1300": [1.5, 0.224, 0.1, 0.06, 2.7]}}, "dielectric_response": {"method": "Perturbation theory in r²SCAN+rVV10 by our DFT code, on a shifted 2×2×2 mesh, with the ions' part from the harmonic modes at Γ. One soft mode can dominate that part in a cell, so these are medians over every cell.", "known_error": "These weren't themselves checked against measurements. In 356 oxide cells both constants were a median 2% above those of a method in VASP, whose static constant erred by about 25% against measured oxides. That one was 1.6 to 1.8 times too high for five of nine films with much La or Zr, and only 0.4 to 0.6 of the four highest measured constants, those of Nb₂O₅, SrTa₂O₆, LaLuO₃ and a bismuth borate.", "electronic_dielectric_constant": 2.51, "static_dielectric_constant": 5.57, "mean_born_charges_e": {"Al": 2.68, "N": -1.99, "O": -1.7, "Si": 3.17}}, "run_times": ["r²SCAN+rVV10 relaxation, perturbation theory with a field and Allen–Feldman sums in our DFT code, 6 runs (96 to 104 atoms): 338 to 509 s each on 16 vCPUs (AMD EPYC)."]}